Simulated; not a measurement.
{"what": "Modifying a surface, as before an etch: added F, on bare Ir(100)", "coverage": "16 F atoms in the cell, which is 13.6 per nm², or 1 for each (1×1) cell of the unreconstructed face", "series": "The coverage changes, through 1, 4, 8, 12, 16, 24 and 32 in the cell.", "method": "Plane-wave PAW DFT in our DFT code, with a smooth cutoff centred on 570 eV, a Γ-centred 3×3 mesh, a dipole correction, and Gaussian smearing of 0.2 eV, extrapolated to zero. Slabs and gases were relaxed in r²SCAN+rVV10. RPBE and rev-vdW-DF2 are single points on the r²SCAN+rVV10 structures and lattice, and of those only rev-vdW-DF2 has dispersion. The cell keeps the untreated lattice, so a modified layer can be strained. Energies have no zero-point, thermal or spin–orbit terms, and none is a barrier. Each slab's energy had a search for lower electronic states, spin-polarised ones included. Each gas is the lowest of a few shapes, in each functional's own lowest spin, which needn't be the measured ground state.", "starting_surface": "Ir₈₀, over 117.6 Å². The slab was cut from the bulk crystal, with 5 atomic layers. The lowest 2 are held at the bulk's places. It lacks any reconstruction that needs a larger cell or another number of atoms, which the real clean face can have.", "search": "Basin hopping with short anneals, on the learned potentials PET-MAD-XS and PET-MAD-S (1.6), which have no spin, tried 34,403 structures, with the added atoms on the surface, in its bonds and beneath it. From the lowest, 200 more were tried on another learned potential. The lowest structures at a neighbouring coverage (after a further search) and with other added elements were also tried here, first on a learned potential. The surface's own atoms could move, but none was added or lost. A structure didn't count if a molecule had come off, if two like added atoms had bonded, if one lay among the held atoms, or if it stood over 6 Å above the starting top. DFT calculated 19 of them and relaxed 10, with PET-MAD-S choosing the optimiser's steps. DFT ranked them without spin, apart from the few that had a search for lower states, and then tried 7 of the others again with spin. The lowest in this cell needn't be the real surface's form, nor one that it can reach.", "known_errors": "This kind's check against measurements passed for structures, and missed for energies and levels. In r²SCAN+rVV10, 25 bond lengths of adatoms on metals, Si and Ge were off by a mean 1.3% (0.03 Å), and the commonest site was right in all 30 layers, though for I on Ni(100) the lowest structure was a rebuilt one, and not the measured overlayer. It overbound H, O, Cl and I on metals by a mean 12% of the bond to the free atom (0.41 eV in 14 cases, against a mark of 8%), and by 28% in the four with a halogen. On those 14, rev-vdW-DF2 erred by 12% and RPBE by 5%. They take the lowest calculated coverage, which can be below the measured one. In r²SCAN+rVV10, eight changes of a work function, ionisation energy or electron affinity were off by a mean 38% (0.51 eV, against a mark of 25%), and 11 of 12 measured signs were right. The largest error was 87% (2.6 eV), for O on diamond, where the search found a rebuilt layer that the real surface needn't have. Against nine measured enthalpies of reactions among main-group gases, the bare electronic energies were off by a mean 2% (0.16 eV) in r²SCAN+rVV10, 8% in RPBE, 5% in rev-vdW-DF2 and 2% in HSE06. Against four of tungsten's fluorides, which also lack spin–orbit coupling, r²SCAN+rVV10 overbound by a mean 7% (0.9 eV). Removal energies haven't been checked against measurements, and aren't etch rates. They can jump by several eV between coverages, with how well the hole heals. Of about 1,600 whose remaining atoms another calculation also reached, a fifth were over 10% lower with the rest in its lowest known form. RPBE's removal energies can be far below the others'. In one test each on Si, TiN and HfO₂, relaxing the slabs in RPBE at its own volume raised them by 1, 5 and 19% (up to 0.65 eV), which closed under a fifth of that difference. A second search, twice as hard and from another seed, ended over 0.05 eV a cell above or below the first in 3 of 78 plain overlayers, and in 33 of 76 rebuilt layers. Those 33 differed by a median 3% of the mean reaction energy (0.04 eV), and four by over 10%. On the same structures and one k-point, VASP differed from our DFT code by a mean 0.7% in both 173 reaction energies (0.01 eV) and 100 removal energies (0.03 eV).", "lowest_structure_in_r²SCAN+rVV10": "The added atoms lie on the surface, and break none of its back bonds.", "reaction_energies_eV (negative is downhill)": [{"reaction": "1/2 F₂(g) → F(surface)", "mean_from_the_starting_surface": {"r²SCAN+rVV10": -2.72, "RPBE": -2.18, "rev-vdW-DF2": -2.51}, "methods_on_its_sign": "they agree", "mean_from_12_to_16_in_the_cell": {"r²SCAN+rVV10": -2.33, "RPBE": -2.17, "rev-vdW-DF2": -2.36}}, {"reaction": "F(g) → F(surface)", "mean_from_the_starting_surface": {"r²SCAN+rVV10": -3.58, "RPBE": -3.15, "rev-vdW-DF2": -3.68}, "methods_on_its_sign": "they agree"}, {"reaction": "HF(g) → F(surface) + 1/2 H₂(g)", "mean_from_the_starting_surface": {"r²SCAN+rVV10": 0.09, "RPBE": 0.52, "rev-vdW-DF2": 0.21}, "methods_on_its_sign": "they agree"}], "taking_off_an_atom": {"about": "The energy to take one atom of the surface into the gas, alone or with ligands from within 5 Å. PET-MAD-S ranked up to 12 unlike atoms that have enough within that reach, mostly with only their own and the nearest others, and DFT relaxed what the easiest of those left behind. That had no further search, so each value is an upper bound on its reaction's energy in this cell. A lone atom was taken from a modified site. Bonds and moves are net changes, since a like atom can drop into the hole. Only these products were tried.", "from_this_surface": [{"leaves_as": "IrF(g)", "its_unpaired_electrons_in_r²SCAN+rVV10": 2, "energy_eV": {"r²SCAN+rVV10": 6.76, "RPBE": 5.07, "rev-vdW-DF2": 6.75}, "methods_on_the_sign": "they agree", "bonds_cut": {"Ir–Ir": 8}, "its_ligands": "It had 1 of its 1 ligand already.", "atoms_tried": 3, "largest_move_of_the_rest_Å": 0.81}, {"leaves_as": "IrF₄(g)", "its_unpaired_electrons_in_r²SCAN+rVV10": 3, "energy_eV": {"r²SCAN+rVV10": 3.51, "RPBE": 1.46, "rev-vdW-DF2": 3.42}, "methods_on_the_sign": "they agree", "bonds_cut": {"Ir–Ir": 8, "Ir–F": 4}, "net_bonds_gained_by_the_rest": {"Ir–F": 2}, "its_ligands": "It had 1 of its 4 ligands, and took 3 from other atoms.", "atoms_tried": 3, "largest_move_of_the_rest_Å": 1.52, "with_the_rest_in_its_lowest_known_form": {"about": "Another calculation reached a lower structure of the remaining atoms, by taking Ir off the surface with added F (12 in the cell). Getting there from this one may take several hops, which weren't calculated.", "energy_eV": {"r²SCAN+rVV10": 2.82, "RPBE": 1.83, "rev-vdW-DF2": 3.3}}}, {"leaves_as": "IrF₆(g)", "its_unpaired_electrons_in_r²SCAN+rVV10": 3, "energy_eV": {"r²SCAN+rVV10": 5.44, "RPBE": 2.45, "rev-vdW-DF2": 4.83}, "methods_on_the_sign": "they agree", "bonds_cut": {"Ir–F": 7, "Ir–Ir": 8}, "its_ligands": "It had 1 of its 6 ligands, and took 5 from other atoms.", "atoms_tried": 3, "largest_move_of_the_rest_Å": 0.17}], "from_the_starting_surface": [{"leaves_as": "Ir(g)", "its_unpaired_electrons_in_r²SCAN+rVV10": 3, "energy_eV": {"r²SCAN+rVV10": 8.32, "RPBE": 7.08, "rev-vdW-DF2": 8.44}, "methods_on_the_sign": "they agree", "bonds_cut": {"Ir–Ir": 8}, "atoms_tried": 1, "largest_move_of_the_rest_Å": 0.06}]}, "the_modified_layer": {"about": "All in r²SCAN+rVV10, as means over each group. For the surface's own atoms, two numbers are the values before and after the modification. Bonds are judged by distance. A back bond joins two of the starting surface's atoms, other than H and terminal groups, and counts as broken once it's 25% longer or another atom has gone into it. ICOHP (more negative for a stronger covalent bond, and not a bond energy) and the bond order ICOBI come from our DFT code's own, still provisional projection, and compare only between bonds of the same elements. Bader's charges are left out where their basins are in doubt. Löwdin's depend on the projection, and show only trends.", "added_atoms": [{"atoms": "12 F, bonded to 1 Ir", "height_over_those_Å": 1.87, "Bader_charge_e": -0.47, "Löwdin_charge_e": -0.38, "F–Ir": {"length_Å": 1.872, "ICOHP_eV": -4.6, "ICOBI": 0.52}}, {"atoms": "4 F, bonded to 2 Ir", "height_over_those_Å": 1.55, "Bader_charge_e": -0.53, "Löwdin_charge_e": -0.43, "F–Ir": {"length_Å": 2.059, "ICOHP_eV": -2.4, "ICOBI": 0.27}}], "lowest_and_highest_added_atom_over_the_starting_top_Å": [1.61, 1.91], "mean_distance_to_the_nearest_like_added_atom_Å": {"F": 2.71}, "the_surface's_atoms": [{"atoms": "12 Ir, bonded to 1 F of the added atoms", "rise_Å": 0.03, "Bader_charge_e": [-0.06, 0.44], "change_of_Löwdin_charge_e": 0.42, "back_bonds_an_atom": {"before": 8.0, "kept": 8.0}, "kept_back_bonds": {"to": "Ir", "length_Å": [2.673, 2.681], "ICOHP_eV": [-1.62, -1.52], "ICOBI": [0.297, 0.276]}}, {"atoms": "4 Ir, bonded to 2 F of the added atoms", "rise_Å": 0.06, "Bader_charge_e": [-0.06, 0.55], "change_of_Löwdin_charge_e": 0.49, "back_bonds_an_atom": {"before": 8.0, "kept": 8.0}, "kept_back_bonds": {"to": "Ir", "length_Å": [2.673, 2.696], "ICOHP_eV": [-1.62, -1.42], "ICOBI": [0.297, 0.261]}}], "broken_back_bonds_in_the_cell": 0}, "levels_eV": {"work_function_before_and_after": {"r²SCAN+rVV10": [5.73, 8.2], "RPBE": [5.4, 7.69], "rev-vdW-DF2": [5.8, 8.07]}, "its_change": {"r²SCAN+rVV10": 2.47, "RPBE": 2.29, "rev-vdW-DF2": 2.27}}, "other_structures": {"others_that_r²SCAN+rVV10_relaxed_to_within_0.01_to_0.2_eV_a_cell": 2, "some_with_other_sites_or_bonds (which needn't be the next lowest)": [{"r²SCAN+rVV10_energy_above_this_one_eV_a_cell": 0.38, "added_atoms": "8 F bonded to 1 Ir; 8 F bonded to 2 Ir. Broken bonds of the surface's own: 7. New ones: 3."}]}, "structure": {"about": "Relaxed in r²SCAN+rVV10, in Cartesian Å, and without its 32 deepest atoms.", "cell": [[10.844, 0.0, 0.0], [0.0, 10.844, 0.0], [0.0, 0.0, 27.0]], "added": ["F 6.78 9.55 11.49", "F 4.07 9.55 11.49", "F 1.36 9.55 11.49", "F 9.49 9.55 11.49", "F 9.49 4.00 11.49", "F 6.78 4.00 11.49", "F 4.07 4.00 11.49", "F 1.36 4.00 11.49", "F 9.49 6.78 11.49", "F 6.78 6.78 11.49", "F 4.07 6.78 11.49", "F 1.36 6.78 11.49", "F 5.42 1.36 11.19", "F 8.13 1.36 11.19", "F 2.71 1.36 11.19", "F 10.84 1.36 11.19"], "others": ["Ir 6.78 1.36 9.64", "Ir 4.07 1.36 9.64", "Ir 9.49 1.36 9.64", "Ir 1.36 1.36 9.64", "Ir 6.78 6.78 9.62", "Ir 9.49 6.78 9.62", "Ir 1.36 6.78 9.62", "Ir 4.07 6.78 9.62", "Ir 6.78 9.48 9.62", "Ir 1.36 9.48 9.62", "Ir 4.07 9.48 9.62", "Ir 9.49 9.48 9.62", "Ir 6.78 4.07 9.62", "Ir 9.49 4.07 9.62", "Ir 1.36 4.07 9.62", "Ir 4.07 4.07 9.62", "Ir 2.71 8.13 7.78", "Ir 5.42 8.13 7.78", "Ir 8.13 8.13 7.78", "Ir 10.84 8.13 7.78", "Ir 5.42 5.42 7.78", "Ir 10.84 5.42 7.78", "Ir 2.71 5.42 7.78", "Ir 8.13 5.42 7.78", "Ir 5.42 10.84 7.78", "Ir 2.71 10.84 7.78", "Ir 8.13 10.84 7.78", "Ir 10.84 10.84 7.78", "Ir 5.42 2.72 7.78", "Ir 10.84 2.72 7.78", "Ir 8.13 2.72 7.78", "Ir 2.71 2.72 7.78", "Ir 4.07 1.36 5.84", "Ir 6.78 1.36 5.84", "Ir 9.49 1.36 5.84", "Ir 1.36 1.36 5.84", "Ir 4.07 9.49 5.83", "Ir 6.78 9.49 5.83", "Ir 9.49 9.49 5.83", "Ir 1.36 9.49 5.83", "Ir 4.07 6.78 5.83", "Ir 6.78 6.78 5.83", "Ir 9.49 6.78 5.83", "Ir 1.36 6.78 5.83", "Ir 4.07 4.07 5.83", "Ir 6.78 4.07 5.83", "Ir 9.49 4.07 5.83", "Ir 1.36 4.07 5.83"]}, "run_times": ["r²SCAN+rVV10 relaxation of the starting surface in our DFT code, with other functionals' single points (80 atoms): 6,289 s on 16 vCPUs (Intel Xeon).", "r²SCAN+rVV10 relaxations of a gas in our DFT code, with other functionals' single points, 8 runs (1 to 7 atoms): 29 to 2,480 s each on 8 vCPUs (AMD EPYC, Intel Xeon).", "relaxations with the treatment undone, on the learned potential PET-MAD-S (1.6): 57 s on 32 vCPUs (Intel Xeon).", "r²SCAN+rVV10 relaxations of the surfaces that products leave behind, in our DFT code, with other functionals' single points, 2 runs (79 to 94 atoms): 1,375 to 8,401 s each on 32 vCPUs (Intel Xeon).", "basin hopping on the learned potentials PET-MAD-XS and PET-MAD-S (1.6), 3 runs (96 atoms): 2,082 to 2,923 s each on 16 vCPUs (AMD EPYC, Intel Xeon).", "random changes to structures, with no calculation: 6 s on 4 vCPUs (AMD EPYC).", "relaxations with a learned potential, and not DFT, 3 runs (96 atoms): 2 to 42 s each on one shared H100.", "r²SCAN+rVV10 relaxations of a coverage's candidates in our DFT code, with other functionals' single points, 2 runs (96 atoms): 10,487 to 23,762 s each on 32 vCPUs (Intel Xeon).", "a look for atoms to remove, on the learned potential PET-MAD-S (1.6): 24 s on 32 vCPUs (AMD EPYC 9755)."]}